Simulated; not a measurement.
{"formula": "Ti3Mn3Ge2Si", "space_group": "P-62m", "property": "magnetic moments under pressure", "method": {"name": "r²SCAN, from cells of slightly less and more volume with the shape and atoms relaxed, at 0 K", "program": "dft", "known_error": "In our tests of r²SCAN on three strongly magnetic metals, the net moment's fall with pressure was within 12% of the measured one in two of them, but three times too small in YFe₂, and in 29 crystals whose d ln m/d ln V was 1 or more, another meta-GGA found no magnetic order in half, and typically differed by a factor of two in the rest."}, "notes": ["r²SCAN can give V, Cr or Mn moments that are too large, or that the real metal lacks, and may then make it far too soft. In one test, on ten metals in which a third or more of the atoms were of those elements and had at least 1 μB, three bulk moduli were 24 to 43% below the measured ones, and the rest within 18%.", "The remaining notes are on the crystal's structure and ground state.", "r²SCAN can give a metal moments that are too large, or that the real one lacks, and can choose the wrong order.", "r²SCAN's large moments on Mn made several metals' volumes over 5% too large in our tests."], "values": {"log_moment_slope_with_log_volume": 1.32, "hydrostatic_bulk_modulus_GPa": 119}, "structure": {"cell": {"a": 6.546, "c": 3.599}, "sites": [["Ti", "3f", 0.41, 0, 0], ["Mn", "3g", 0.7542, 0, 0.5], ["Ge", "2d", "1/3", "2/3", 0.5], ["Si", "1a", 0, 0, 0]], "relaxed_in": "r²SCAN", "starting_structure": "a calculated one from the Open Quantum Materials Database"}, "ground_state": {"method": "r²SCAN", "program": "dft", "energy_above_hull_meV_per_atom": 0, "magnetic_order": "ferrimagnetic"}, "notes_on_the_results": {"notes": ["With 2% less and more volume (steps of 0.02 in ln V), and the shape and atoms relaxed, in the same magnetic order, the pressure changes by +2.49 and −2.28 GPa, which is a bulk modulus of 119 GPa. Each 1% of volume changes a by 0.33% and c by 0.34%.", "The integral of the spin density's size, which is 1.46 μB per atom, changes by −2.64% when squeezed and by +2.64% when stretched, so d ln m/d ln V is 1.32. The net moment changes by −0.067 and +0.050 μB per formula unit."]}, "run_times": {"this_property": ["r²SCAN relaxation in a fixed cell, 5 runs (9 atoms, 896 k-points, spin-polarised): from 13 s (3 steps) to 25 s (1 step) on 16 vCPUs, summing to 89 s."]}}